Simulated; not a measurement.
{"formula": "Sc5MgAg6", "space_group": "Immm", "property": "optical response and colour of a metal", "method": {"name": "r²SCAN", "program": "dft", "known_error": "In our tests on 21 metals, its reflectance near 633 nm missed the measured one by 4 percentage points in the median, but by 19 to 28 in copper, TiN and AuAl₂, and in an earlier test by 38 in VN."}, "notes": ["The spectrum is that of independent particles, without local fields or spin–orbit coupling. The free electrons' damping isn't calculated, but taken as 0.1 eV. The transitions between bands are smeared by 0.1 eV, and their lifetimes, which would smooth peaks and dips, are left out.", "A reflectance is a flat surface's at normal incidence, and the colour is that of its mirror reflection in daylight. They and ε are means over polarisations. The film is free-standing and has that mean ε, and the sunlight is AM1.5G. The sphere is far smaller than the wavelength, and a value for a range is a mean over photon energy.", "r²SCAN puts the filled d bands of Ag too high, so any transitions from them begin too low, in a true metal by some tenths of an eV.", "The lowest plasmon is taken as the first energy at which ε₁ rises through zero with an ε₂ under 2, or under 5 if that zero is sharp. The strongest peak of energy loss can lie far higher. Over 8 eV ε₁ often grazes zero, so the plasmon can be many eV wide, and another zero could have counted. Its energy hasn't been tested against measurement."], "values": {"unscreened_plasma_energy_of_free_electrons_eV": 4.19, "least_unscreened_plasma_energy_over_polarisations_eV": 3.82, "polarisation_of_plasmon_and_onset": "along b", "lowest_plasmon_eV": 10.84, "interband_onset_eV": null, "reflectance_percent": {"450 nm": 38, "550 nm": 41, "633 nm": 47, "650 nm": 49}, "permittivity_at_633_nm": {"ε1": -2.7, "ε2": 8.0}, "interband_ε2": {"0.5 eV": 68, "0.75 eV": 23, "1 eV": 14, "1.25 eV": 9.7, "1.5 eV": 7.5, "2 eV": 7.7, "3 eV": 7.7, "5 eV": 5.2}, "plasmonic_quality_−ε1/ε2_at_633_nm": 0.34, "colour_CIELAB": {"L*": 71, "a*": 4, "b*": 4, "C*": 6}, "sunlight_absorbed_by_an_opaque_piece_percent": 39, "daylight_through_a_10_nm_film_percent": 47, "width_of_hyperbolic_range_eV": 0.0, "absorption_of_a_small_sphere_in_water_um2_per_um3": {"400 to 700 nm": 29, "700 to 1350 nm": 9.1}, "mean_interband_ε2_from_800_to_2500_nm": 19}, "structure": {"cell": {"a": 4.802, "b": 6.807, "c": 14.423}, "sites": [["Sc", "2a", 0, 0, 0], ["Sc", "4i", 0, 0, 0.3344], ["Sc", "4j", 0.5, 0, 0.1681], ["Mg", "2d", 0.5, 0, 0.5], ["Ag", "4h", 0, 0.2537, 0.5], ["Ag", "8l", 0, 0.2468, 0.1671]], "relaxed_in": "r²SCAN", "starting_structure": "a calculated one from the Alexandria database"}, "ground_state": {"method": "r²SCAN", "program": "dft", "energy_above_hull_meV_per_atom": 9, "magnetic_order": "none"}, "notes_on_the_results": {"notes": ["The free electrons' plasma energy is 4.19 eV (4.0 along a, 4.7 along b and 3.8 along c). The plasmon is given for light polarised along b, where the crystal conducts best. That polarisation's ε₁ first rises through zero at 2.71 eV, but with an ε₂ of 7.4 that is too damped to count as a plasmon. The lowest zero that is sharp, or has little loss, is the plasmon at 10.84 eV.", "Up to 8 eV, the mean ε₂ of the transitions between bands has a local peak of 12 at 5.8 eV. For light polarised along b, the ε₂ of the transitions between bands is already over 1 at 0.3 eV, the lowest energy that is looked at, so no onset is given. A clear window, in which it stays under 1 just above the plasmon, is looked for only where the plasmon lies under 5 eV.", "At 633 nm, depending on the polarisation, it reflects 44% along a, 48% along b and 50% along c, a contrast of 5 points by the unrounded values.", "Between 0.5 and 5 eV, a small sphere of it in water absorbs with its most prominent peak at 4.32 eV, where its cross-section for each volume is 50 μm² per μm³ and ε is 0.64 + 5.4i for the polarisation that absorbs most. The sphere's plasmon needs ε₁ near −3.5 and a small ε₂.", "From 2.73 eV to 3.57 eV, ε₁ is negative for one polarisation and positive for another, and that is the widest of several such stretches. But to count as hyperbolic it has to be larger in size than ε₂ in both, and no such range is 0.05 eV wide. Within that stretch it comes nearest at 3.43 eV, where ε is −0.14 + 6.6i along a, 0.39 + 6.3i along b and −0.41 + 6.7i along c."]}, "run_times": {"this_property": ["r²SCAN single point with independent-particle optics (12 atoms, 243 k-points, 184 bands, k·p interpolation between the k-points): 2.3 min on 4 vCPUs (AMD EPYC)."]}}